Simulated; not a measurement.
{"film": "amorphous In–Ga–Zn oxide (In:Ga:Zn = 2:3:1)", "defect": "an oxygen vacancy", "method": "Plane-wave PAW DFT in VASP 6.6.1, with the potentials In_d, Ga_d_GW, Zn, O and H, at 450 eV, in a periodic amorphous cell of about 72 metal atoms, made self-consistent at the one k-point (¼, ¼, ¼). Each run begins with a rough one in PBEsol, which in a charged cell gives a BRMIX warning, as it starts from neutral atoms. Every run is a single point at a structure that r²SCAN relaxed in our DFT code, in a cell that a learned potential had quenched. A defect's structure is a minimum from a search about one site. It needn't be the lowest there, nor its charge the stable one. The cell has one defect for about 100 O, and a uniform background cancels any charge. Its O are matched to the perfect film's by the least movement, which also names any vacant site, and a distance from the defect is from the nearest of that site and its H. r²SCAN and LAK are meta-GGAs, and HSE06 is a screened hybrid. A quadrupole coupling, as NMR sees it, is C_Q = eQV_zz/h, where V_zz is the largest principal value in size of the electric field gradient at the nucleus, with the atoms at rest and no spin. η is that tensor's asymmetry, from 0 to 1, and near 1 the sign of C_Q means little. Q is 2.85783 for ²H, −25.58 for ¹⁷O, 772 for ¹¹⁵In, 107 for ⁷¹Ga and 122 for ⁶⁷Zn, in mb (Pyykkö, Mol. Phys. 116, 1328, 2018), the last good to 8%. The cores are frozen, so their polarisation is left out. The atoms described are any H, any hydroxyl's O, the nearest metal to any H on metal and, where electrons are trapped, the nearby metal or pair of metals whose spheres gain most s electrons in r²SCAN. Beside an H, those must also match the metals that hold the electrons in our DFT code. If that leaves no O or no metal, the most changed one is added, which is that within 4 Å whose 1s level the defect moves most, up or down. In, Ga and Zn count as bonded to O within 2.65, 2.35 and 2.5 Å, and to H within 2.45, 2.2 and 2.25, and H to O within 1.3.", "film's_making": "The film is modelled by 8 cubic, periodic and stoichiometric cells of 174 atoms, with no surface and no hydrogen of their own. A learned potential cooled each from a melt, at 10 K/ps from 1,900 to 700 K, at no pressure. r²SCAN relaxed the cells to zero pressure, though a cube keeps a shear stress of about 1 GPa, and aged them: it put a vacancy (neutral, and +2) or a proton at each O, or a hydride beside each metal atom, relaxed, undid that and relaxed again, and kept any form that was over 0.04 eV lower with no O–O or metal–metal bond. A wider search can still find lower ones. A sputtered or ALD film isn't made so, and its structure may differ.", "known_errors": "Against PySCF's r²SCAN with all electrons in 11 small molecules, the gradients at In, Ga and Zn were on average 10 to 12% too small with the usual potentials, and 2 to 4% with semicore ones, which free the next s and p shells. With either they were about 4% too small at O, and 3% too large at H. In four cells of amorphous InGaZnO₄, semicore potentials raised In's by 10%, Ga's by 9% and Zn's by 4%. No value here is corrected for that. In five defects' cells with the usual potentials, a cutoff of 600 eV or four k-points moved an element's in r²SCAN by under 1% on average. No larger cell was tried, and no second code has repeated a film.", "lab_check": "Against seven measured couplings of Zn, Ga and O in crystalline oxides and hydroxides, r²SCAN's median miss was 20%, which misses our bar of 15%, LAK's 20% and HSE06's 18%. r²SCAN's were 20 to 26% too small at three Ga, 43% at the one Zn, and up to 17% too large at three O. With semicore potentials, which we tried afterwards, its median miss was 18%. We found none at In or H, or in a film.", "series": "Quadrupole couplings: oxygen vacancies in amorphous In–Ga–Zn oxide (In:Ga:Zn = 2:3:1)", "cell": {"name": "cell 3, site 137", "atoms_with_no_defect": "In24 Ga36 Zn12 O102", "side_Å": 12.95, "film's_density_g/cm³": 5.81}, "charge": "0", "metals_about_the_vacant_site_in_the_perfect_film": "InGaZn2", "atoms_within_4_Å_of_the_defect_or_described_below,_by_their_numbers_in_this_cell,_xyz_in_Å": "the vacant site: 0.00 0.00 0.00; Ga 36: 0.34 -0.80 0.94; Zn 69: -1.02 1.39 0.39; Zn 65: 1.45 1.27 0.27; O 170: -0.78 -1.86 -0.13; In 14: -0.61 -1.19 -2.04; O 123: -2.30 0.32 1.40; O 122: 1.79 -1.90 0.91; O 109: 0.25 -0.52 2.86; O 97: -1.89 2.30 -1.16; In 21: -2.80 -1.64 0.48; O 132: 1.61 -1.68 -2.32; O 113: 3.23 0.66 0.07; O 117: 1.10 3.10 -0.26; O 164: -0.66 0.43 -3.23; O 152: -2.91 -0.65 -1.56; O 128: 1.56 2.05 2.23; O 95: -1.32 3.06 1.37; Ga 30: -3.34 1.20 -1.42; In 11: 3.64 -1.37 0.23; O 104: -2.24 -2.18 2.36", "nuclei": [{"nucleus": "¹⁷O of atom 104", "is": "the most changed O within 4 Å", "neighbours_(and_how_many_O_each_metal_has)": "Ga at 1.80 Å (5 O), In at 2.03 Å (6 O), In at 2.11 Å (6 O)", "from_the_defect_Å": 3.92, "in_the_perfect_film": "Ga at 1.88 Å (5 O), Ga at 1.97 Å (5 O), In at 2.14 Å (6 O), In at 2.26 Å (6 O)", "moved_from_there_Å": 0.7, "in_the_perfect_film_in_r²SCAN": {"C_Q_MHz": 3.01, "η": 0.64}, "C_Q_MHz": {"r²SCAN": 3.76, "LAK": 3.35, "HSE06": 4.04}, "η": {"r²SCAN": 0.82, "LAK": 0.9, "HSE06": 0.78}}, {"nucleus": "⁷¹Ga of atom 36", "is": "a metal with a share of the trapped electrons", "neighbours": "O at 1.82, 1.88 and 1.94 Å; nearest metal Zn at 2.45 Å", "from_the_defect_Å": 1.28, "in_the_perfect_film": "O at 1.81, 1.91, 1.97, 1.99 and 2.02 Å; nearest metal In at 3.01 Å", "moved_from_there_Å": 0.76, "s_electrons_gained_in_r²SCAN": 0.1, "in_the_perfect_film_in_r²SCAN": {"C_Q_MHz": -12.1, "η": 0.62}, "C_Q_MHz": {"r²SCAN": 20.6, "LAK": 20.8, "HSE06": 21.4}, "η": {"r²SCAN": 0.46, "LAK": 0.54, "HSE06": 0.5}}, {"nucleus": "⁶⁷Zn of atom 65", "is": "a metal with a share of the trapped electrons", "neighbours": "O at 1.89, 1.95 and 2.11 Å; nearest metal Ga at 2.45 Å", "from_the_defect_Å": 1.95, "in_the_perfect_film": "O at 1.86, 1.95, 1.98 and 2.08 Å; nearest metal Zn at 2.85 Å", "moved_from_there_Å": 0.12, "s_electrons_gained_in_r²SCAN": 0.08, "in_the_perfect_film_in_r²SCAN": {"C_Q_MHz": -23.4, "η": 0.91}, "C_Q_MHz": {"r²SCAN": 25.3, "LAK": 26.0, "HSE06": 26.9}, "η": {"r²SCAN": 0.53, "LAK": 0.49, "HSE06": 0.5}}], "other_atoms_within_4_Å": {"columns": "the atom (and its neighbours), its distance from the defect in Å, C_Q in MHz in the perfect film in r²SCAN, the same here in r²SCAN, LAK and HSE06, and η here in r²SCAN", "rows": ["Zn 69 (3 O, was 4 O) 1.77 24.0 11.8 12.4 12.2 0.60", "O 170 (In2Ga, was In2Ga2) 2.02 -3.80 4.26 3.96 4.40 0.61", "In 14 (5 O, was 6 O) 2.44 311 -345 -344 -364 0.94", "O 123 (In3Zn) 2.72 -0.91 1.82 1.76 1.82 0.97", "O 122 (In2Ga) 2.77 5.64 5.54 5.08 5.76 0.17", "O 109 (InGa3) 2.92 3.01 -2.51 -2.42 -2.56 0.83", "O 97 (In2GaZn, was InGaZn) 3.20 -3.61 3.54 3.29 3.68 0.83", "In 21 (6 O) 3.28 197 87 85 90 0.42", "O 132 (InGa2, was In2Ga2) 3.28 -2.90 3.52 3.25 3.66 0.95", "O 113 (InZn2) 3.30 4.60 4.31 3.86 4.53 0.63", "O 117 (InGaZn) 3.30 4.29 4.74 4.39 4.96 0.24", "O 164 (In2Ga) 3.32 5.84 5.70 5.32 5.92 0.64", "O 152 (In2Ga2) 3.36 2.19 2.26 2.17 2.34 0.93", "O 128 (InGa2Zn) 3.41 2.62 2.87 -2.76 2.97 0.99", "O 95 (In2Zn2) 3.60 1.37 -2.21 -2.15 -2.25 0.82", "Ga 30 (4 O, was 5 O) 3.82 -5.8 -5.2 -5.2 -5.3 0.57", "In 11 (4 O, was 5 O) 3.90 520 665 651 702 0.19"]}, "run_times": ["r²SCAN ground state, with core levels and field gradients, in VASP, 2 runs (173 to 174 atoms): 784 to 806 s each on 16 vCPUs (AMD EPYC, Intel Xeon).", "LAK ground state, with core levels and field gradients, in VASP (173 atoms): 886 s on 16 vCPUs (AMD EPYC).", "HSE06 ground state, with core levels and field gradients, in VASP (173 atoms): 3,027 s on 16 vCPUs (Intel Xeon)."]}